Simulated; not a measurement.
{"formula": "NaRuBr6", "space_group": "P4_2/m", "property": "band gap", "method": {"name": "HSE06, without phonons or spin–orbit coupling", "program": "dft", "known_error": "In our one test on a magnet of a 4d or 5d metal HSE06's gap was about 2 eV wider than the measured one, and in 44 magnetic insulators of 3d metals it missed by 0.7 eV on average."}, "notes": ["Whether the gap is direct is judged in the zone of the magnetic cell, which is twice as large as the crystal's primitive cell and folds its bands.", "The remaining notes are on the crystal's structure and ground state.", "r²SCAN+rVV10 can choose the wrong magnetic order, or give one to a crystal that really has none."], "caution": "The crystal's structure or ground state is in some doubt; see the notes after the results.", "structure": {"cell": {"a": 6.399, "c": 11.134}, "sites": [["Na", "2e", 0, 0, 0.25], ["Ru", "2c", 0, 0.5, 0], ["Br", "4j", 0.2184, 0.1826, 0], ["Br", "8k", 0.2323, 0.6492, 0.1556]], "relaxed_in": "r²SCAN+rVV10", "starting_structure": "a calculated one, made by putting other elements into a structure from the Materials Project or the Crystallography Open Database and relaxing it with the learned potential PET-OMat"}, "values": {"band_gap_eV": 1.09, "gap_type": "direct", "least_direct_gap_eV": 1.09}, "ground_state": {"method": "r²SCAN+rVV10", "program": "dft", "energy_above_hull_meV_per_atom": 23, "band_gap_eV": 0.53, "magnetic_order": "antiferromagnetic"}, "notes_on_the_results": {"notes": ["The remaining notes are on the crystal's structure and ground state.", "The ground state leaves out spin–orbit coupling, which is strong on Ru, and can change or remove the moments, and with them the order and any gap."]}, "run_times": {"this_property": ["HSE06 single point with band energies (32 atoms, 8 k-points, bands at 6 k-points, spin-polarised): 69 s on 32 vCPUs (Intel Xeon)."]}}